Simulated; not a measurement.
{"material": "amorphous Al₅₅B₃₇Zr₈ oxide", "family": "silicate glasses and oxynitrides", "design": {"base": "Al", "second": "B", "second_percent": 37, "third": "Zr", "third_percent": 8, "fourth": null, "fourth_percent": 0, "nitrogen": 0}, "nominal_atomic_percent": {"Al": 21.65, "B": 14.57, "O": 60.63, "Zr": 3.15}, "method": "One cell of this glass, which learned potentials quenched from the melt and DFT then relaxed. One cell's values scatter about the glass's. Springs kept the hot anions from pairing. So fast a quench leaves more disorder than a real glass has, and the composition may really crystallise or unmix. VASP then calculated the cells in r²SCAN+rVV10 at one k-point, without spin. A cell counts as relaxed if no force is over 0.15 eV/Å. A learned potential proposes how the ions follow a strain or a field, and directions in which it slides are pinned. That can leave one cell's modulus a fifth too high. The moduli are Voigt's averages, an upper bound. Neighbours are counted within 1.32 times the cation's usual distance to its three nearest anions, and their means are over the cations. The mean bond length averages each kind of bond's median. The formation energy is from the elements' crystals and molecules, whose runs had their own cutoff and k-meshes, with no correction. The electrons' responses are plain r²SCAN's. The spectrum is of independent electrons on a finer mesh, with the empty bands raised by HSE06's shift. Tauc's line is fitted where α is 30,000 to 200,000 per cm, and no gap is given where it ends well below the cells' lowest transitions. The index is at 633 nm, from ε∞ in a finite field, with that spectrum's dispersion.", "check_against_measurements": {"summary": "Against measurements on dense films and bulk glasses of oxides and oxynitrides, this method's mean error, and its root-mean-square error in a change, were: density 1% low and 5% (45 cases); Young's modulus 18% low and 21% (29 cases); index 1% high and 3% (34 cases); dielectric constant κ 3% low and 37% (76 cases); Tauc gap 13% low and 23% (31 cases, and 1 with no value). Over amorphous materials of all sorts, they were 1% high and 2% for 50 bond lengths, and 1% high and 13% for 53 coordination numbers. No formation energy or thermal conductivity was compared.", "properties": {"density": {"bar": "met", "least_change_taken_as_resolved": "12%"}, "Young's modulus": {"bar": "missed, with an error in a change of 21% (23% among films), against a bar of 11% and 64% for predicting no change", "least_change_taken_as_resolved": "26%"}, "refractive index": {"bar": "missed, with an error in a change of 4.1% among films, against a bar of 3.5% and 19% for predicting no change", "least_change_taken_as_resolved": "7%"}, "dielectric constant κ": {"bar": "missed, with an error in a change of 37% (45% among films), against a bar of 15% and 90% for predicting no change", "least_change_taken_as_resolved": "45%"}, "Tauc gap": {"bar": "missed, with an error in a change of 23%, against a bar of 9% and 39% for predicting no change", "least_change_taken_as_resolved": "26%"}, "mean bond length": {"bar": "missed, with an error in a change of 2.7% among films, against a bar of 2% and 22% for predicting no change", "least_change_taken_as_resolved": "4%"}, "mean coordination number": {"bar": "missed, with an error in a change of 13% (15% among films), against a bar of 10% and 69% for predicting no change", "least_change_taken_as_resolved": "17%"}}}, "atoms_in_the_cell": {"Al": 22, "B": 14, "O": 62, "Zr": 4}, "density_g_per_cm3": 2.851, "youngs_modulus_gpa": 99.024, "mean_coordination": 4.15, "mean_bond_length_angstrom": 1.755, "formation_energy_ev_per_atom": -3.01, "bulk_modulus_gpa": 78.772, "shear_modulus_gpa": 38.367, "failures": [], "structure_from_the_learned_potential": {"cubic_cell_side_angstrom": 10.694, "positions_angstrom": {"Al": [[8.676, 1.389, 2.63], [10.61, 5.767, 4.07], [4.912, 0.151, 9.354], [3.264, 5.435, 3.889], [7.714, 1.296, 10.651], [5.43, 2.66, 8.731], [9.948, 5.464, 10.517], [4.781, 5.351, 8.977], [2.928, 5.977, 0.157], [5.398, 3.963, 5.335], [0.238, 3.853, 6.755], [8.868, 8.346, 6.823], [7.656, 6.85, 8.8], [6.02, 8.911, 5.548], [5.078, 1.174, 6.67], [3.111, 3.724, 6.632], [0.416, 1.267, 0.699], [7.342, 8.563, 1.019], [7.516, 4.552, 3.107], [6.172, 6.249, 0.803], [8.637, 5.25, 5.952], [7.451, 9.821, 9.118]], "B": [[6.159, 6.245, 6.721], [8.267, 10.545, 5.077], [1.626, 9.742, 4.864], [0.511, 1.187, 8.54], [4.012, 10.112, 1.108], [9.86, 3.858, 2.275], [5.896, 1.15, 2.345], [1.704, 5.327, 8.703], [0.48, 9.958, 6.904], [2.314, 3.598, 1.607], [0.398, 10.658, 2.929], [7.634, 4.123, 9.584], [5.15, 7.718, 2.993], [9.601, 7.49, 1.838]], "O": [[8.227, 2.918, 9.673], [5.942, 1.495, 9.997], [0.12, 4.159, 3.242], [0.379, 10.574, 8.105], [4.279, 3.924, 8.061], [7.037, 1.512, 1.729], [4.198, 1.285, 8.197], [2.147, 7.147, 1.093], [6.264, 4.18, 9.443], [5.929, 9.874, 8.319], [1.535, 2.442, 1.621], [2.723, 9.006, 4.585], [4.843, 0.403, 1.729], [8.178, 0.117, 3.781], [4.159, 6.792, 3.161], [8.375, 6.657, 6.999], [9.07, 3.754, 6.804], [5.088, 10.397, 5.73], [6.05, 4.027, 3.789], [3.391, 9.399, 2.106], [4.69, 5.896, 10.687], [10.521, 5.377, 5.796], [1.733, 6.272, 3.998], [5.831, 7.268, 5.947], [8.411, 5.295, 9.48], [9.771, 6.984, 0.599], [10.505, 7.145, 2.864], [10.471, 8.854, 6.557], [1.717, 4.483, 7.628], [5.901, 7.714, 1.84], [2.546, 4.332, 0.549], [0.934, 1.422, 9.781], [7.796, 9.255, 5.626], [1.577, 3.15, 5.685], [8.736, 3.197, 2.804], [3.918, 9.993, 10.497], [5.447, 8.752, 3.849], [7.249, 10.05, 0.174], [0.582, 5.51, 9.41], [8.422, 0.574, 9.045], [6.495, 2.129, 7.298], [0.026, 2.205, 7.721], [10.531, 1.175, 3.367], [7.055, 7.352, 10.418], [0.743, 10.462, 1.657], [0.634, 9.62, 3.838], [2.899, 5.956, 9.056], [5.652, 1.261, 3.656], [8.35, 8.49, 8.5], [2.818, 3.921, 2.919], [5.976, 6.403, 8.124], [7.231, 5.195, 1.553], [8.628, 8.372, 2.13], [9.996, 4.205, 1.008], [2.575, 0.935, 3.872], [6.577, 4.995, 6.261], [4.354, 2.562, 5.832], [8.612, 5.504, 4.181], [8.722, 0.696, 6.032], [1.413, 10.441, 6.007], [3.847, 4.924, 5.451], [9.337, 1.273, 0.953]], "Zr": [[1.442, 2.49, 3.818], [8.538, 1.929, 7.57], [1.851, 7.941, 2.797], [4.185, 10.533, 3.783]]}}, "structure_relaxed_by_dft": {"cubic_cell_side_angstrom": 10.697, "positions_angstrom": {"Al": [[8.678, 1.391, 2.623], [10.621, 5.769, 4.074], [4.913, 0.14, 9.343], [3.271, 5.428, 3.891], [7.718, 1.294, 10.652], [5.43, 2.661, 8.733], [9.955, 5.468, 10.523], [4.777, 5.356, 8.982], [2.926, 5.986, 0.163], [5.398, 3.966, 5.325], [0.23, 3.861, 6.765], [8.877, 8.343, 6.822], [7.665, 6.849, 8.802], [6.03, 8.91, 5.527], [5.08, 1.181, 6.657], [3.11, 3.732, 6.637], [0.418, 1.263, 0.708], [7.334, 8.56, 1.028], [7.511, 4.551, 3.094], [6.173, 6.245, 0.794], [8.634, 5.252, 5.941], [7.468, 9.813, 9.131]], "B": [[6.165, 6.247, 6.72], [8.277, 10.551, 5.075], [1.646, 9.749, 4.877], [0.518, 1.208, 8.558], [4.015, 10.108, 1.106], [9.867, 3.861, 2.276], [5.897, 1.164, 2.344], [1.698, 5.346, 8.697], [0.488, 9.97, 6.92], [2.313, 3.593, 1.616], [0.398, 10.651, 2.926], [7.63, 4.125, 9.602], [5.142, 7.718, 2.986], [9.595, 7.488, 1.859]], "O": [[8.225, 2.918, 9.689], [5.945, 1.489, 9.988], [0.122, 4.154, 3.251], [0.386, 10.601, 8.117], [4.274, 3.926, 8.068], [7.04, 1.521, 1.721], [4.206, 1.28, 8.187], [2.138, 7.155, 1.095], [6.257, 4.18, 9.45], [5.943, 9.858, 8.336], [1.542, 2.428, 1.633], [2.744, 9.008, 4.6], [4.842, 0.405, 1.731], [8.174, 0.134, 3.78], [4.151, 6.789, 3.158], [8.367, 6.657, 6.992], [9.058, 3.758, 6.8], [5.118, 10.409, 5.719], [6.037, 4.045, 3.773], [3.406, 9.389, 2.111], [4.686, 5.893, 10.695], [10.516, 5.38, 5.798], [1.738, 6.256, 3.999], [5.833, 7.275, 5.949], [8.414, 5.297, 9.487], [9.769, 6.977, 0.619], [10.51, 7.154, 2.886], [10.473, 8.87, 6.569], [1.72, 4.5, 7.62], [5.897, 7.707, 1.833], [2.531, 4.347, 0.564], [0.941, 1.454, 9.8], [7.806, 9.258, 5.625], [1.579, 3.148, 5.697], [8.734, 3.198, 2.804], [3.923, 9.995, 10.497], [5.442, 8.753, 3.841], [7.267, 10.05, 0.182], [0.57, 5.525, 9.398], [8.424, 0.572, 9.047], [6.497, 2.133, 7.297], [0.019, 2.231, 7.74], [10.53, 1.171, 3.361], [7.055, 7.353, 10.419], [0.74, 10.454, 1.65], [0.657, 9.624, 3.842], [2.9, 5.962, 9.064], [5.643, 1.294, 3.654], [8.368, 8.485, 8.504], [2.821, 3.914, 2.93], [5.982, 6.398, 8.127], [7.234, 5.18, 1.532], [8.609, 8.362, 2.154], [10.013, 4.206, 1.009], [2.564, 0.919, 3.887], [6.58, 4.994, 6.25], [4.355, 2.57, 5.828], [8.611, 5.494, 4.168], [8.736, 0.697, 6.034], [1.425, 10.446, 6.021], [3.852, 4.931, 5.458], [9.343, 1.274, 0.949]], "Zr": [[1.432, 2.485, 3.833], [8.543, 1.93, 7.574], [1.863, 7.936, 2.81], [4.191, 10.542, 3.778]]}}, "run_times": ["melt and quench on the learned potential PET-MAD-S 1.6 (with VASP's single points, to correct its pressure), 6 runs (99 to 102 atoms): 5,768 to 6,021 s each on 4 vCPUs (AMD EPYC).", "r²SCAN+rVV10 relaxation in VASP, 6 runs (99 to 102 atoms): 191 to 746 s each on 16 vCPUs (AMD EPYC, Intel Xeon).", "r²SCAN response to a field in VASP, 4 runs (99 atoms): 551 to 1,464 s each on 16 vCPUs (AMD EPYC, Intel Xeon).", "r²SCAN+rVV10 force constants in VASP, 4 runs (99 atoms): 370 to 616 s each on 16 vCPUs (AMD EPYC, Intel Xeon).", "r²SCAN+rVV10 elastic constants in VASP, 6 runs (99 to 102 atoms): 569 to 1,193 s each on 16 vCPUs (AMD EPYC, Intel Xeon).", "HSE06 levels in VASP, 4 runs (99 atoms): 100 to 129 s each on 16 vCPUs (AMD EPYC, Intel Xeon).", "r²SCAN optical spectrum in VASP, 4 runs (99 atoms): 388 to 567 s each on 16 vCPUs (AMD EPYC, Intel Xeon)."]}